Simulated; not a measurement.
{"formula": "Cs5Au2OI", "space_group": "Immm", "property": "electric field gradients and quadrupole couplings", "method": {"name": "r²SCAN+rVV10", "program": "dft", "known_error": "These runs use's own PAW data, which differ from the ground state's."}, "notes": ["The gradients are for atoms at rest. Vzz is the tensor's principal value of largest size. A coupling is the size of eQVzz/h, for the isotope's tabulated quadrupole moment Q (Stone, IAEA, INDC(NDS)-0833, 2021). A site's number counts its element's sites in the structure's order.", "Spin–orbit coupling is left out, which can move the gradients at and beside Au and I. In our tests it moved some heavy elements' by next to nothing, and Bi's in Bi₂Se₃ by over half.", "The remaining notes are on the crystal's structure and ground state.", "In our tests on compounds of Rh, Ir, Pd, Pt or Au with oxygen or a halogen, the gap in r²SCAN+rVV10 was typically 30 to 50% narrower than HSE06's, which may itself be too wide."], "structure": {"cell": {"a": 5.67, "b": 8.117, "c": 16.942}, "sites": [["Cs", "2a", 0, 0, 0], ["Cs", "8l", 0, 0.2607, 0.3779], ["Au", "4i", 0, 0, 0.206], ["O", "2b", 0, 0.5, 0.5], ["I", "2d", 0.5, 0, 0.5]], "relaxed_in": "r²SCAN+rVV10", "starting_structure": "a calculated one from the Alexandria database"}, "values": {"sites": {"Cs1": {"Vzz_1e21_V_per_m2": -29.8, "asymmetry": 0.18, "isotope": "133Cs", "quadrupole_coupling_size_MHz": 2.48, "highest_NQR_line_MHz": 0.529}, "Cs2": {"Vzz_1e21_V_per_m2": -13.1, "asymmetry": 0.33, "isotope": "133Cs", "quadrupole_coupling_size_MHz": 1.08, "highest_NQR_line_MHz": 0.23}, "Au": {"Vzz_1e21_V_per_m2": 1.72, "asymmetry": 0.17, "Vzz_axis": "along a", "isotope": "197Au", "quadrupole_coupling_size_MHz": 22.8, "highest_NQR_line_MHz": 11.4}, "O": {"Vzz_1e21_V_per_m2": -2.39, "asymmetry": 0.13, "isotope": "17O", "quadrupole_coupling_size_MHz": 1.48, "highest_NQR_line_MHz": 0.442}, "I": {"Vzz_1e21_V_per_m2": 3.61, "asymmetry": 0.15, "isotope": "127I", "quadrupole_coupling_size_MHz": 60.1, "highest_NQR_line_MHz": 18.0}}}, "ground_state": {"method": "r²SCAN+rVV10", "program": "dft", "energy_above_hull_meV_per_atom": 73, "magnetic_order": "none"}, "notes_on_the_results": {"notes": ["By Löwdin's projections in the DFT code, Au's d orbitals hold 9.83 electrons, and dxy + dx²−y² − (dxz + dyz)/2 − dz² is 0.00, with z along the axis of Vzz. These counts move charge from anions to cations, so they compare only between sites with like neighbours, and to about 0.03 electron. A positive imbalance makes Vzz more positive, but uneven p orbitals, which aren't counted, often outweigh it.", "The gradient at Au is less sure than the known error says. Those of linear gold(I) were 11 to 38% too small, and those of square-planar gold(III) up to 1.9 mm/s off, most of all where the measured one is near zero."]}, "run_times": {"this_property": ["r²SCAN+rVV10 single point with electric field gradients (9 atoms, 120 k-points): 38 s on 4 vCPUs (Intel Xeon).", "r²SCAN+rVV10 single point (9 atoms, 120 k-points): 52 s on 4 vCPUs (Intel Xeon).", "Together these used 6.0 vCPU-minutes."]}}